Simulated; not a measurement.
{"formula": "AgBi5S8", "space_group": "F-43m", "property": "Pockels effect", "method": {"name": "r²SCAN perturbation theory for χ⁽²⁾, the Raman tensors and the Born charges, and r²SCAN+rVV10 finite displacements for the vibrations at Γ, in a clamped cell at 0 K and at low optical frequency", "program": "The DFT code, with our own scripts for combining those by Veithen, Gonze and Ghosez's formula", "known_error": "In our tests on ten bulk crystals with gaps over 1.5 eV in r²SCAN, a main entry was typically 16% from the measured one and 0.6 to 1.3 times it, but three or four times off against films of AlN and GaN, and other entries were rougher."}, "notes": ["r is in Voigt's notation, with x, y and z along a, b and c. Symmetry gives the entries that aren't listed, and all change sign in the inverted crystal.", "Each largest value is over all polarisations of the light and directions of the field. The field's sense, which isn't given, is the one that makes r positive, and its parts' signs follow that.", "A field E changes the refractive index n by −n³rE/2.", "A direction in square brackets is a lattice vector's.", "The tests that give the known error had no compound of Bi.", "The values leave out spin–orbit coupling.", "The remaining notes are on the crystal's structure and ground state.", "r²SCAN+rVV10 puts Cu's and Ag's filled d levels too high, so such a compound's gap is typically 0.6 to 1.1 eV too narrow, and can close.", "With spin–orbit coupling a gap in r²SCAN+rVV10 is usually too narrow, so it needn't be nearer the real one than the gap without."], "values": {"largest_r_pm_per_V": 2.93, "largest_n3r_pm_per_V": 85.5, "largest_n3r_over_the_permittivity_along_the_field_pm_per_V": 3.37, "of_the_largest_r": {"light_polarised": "along [111]", "field": "along [111]", "electrons_part_pm_per_V": 1.76, "ions_part_pm_per_V": 1.17, "clamped_permittivity_along_the_field": 25.4, "vibrations_that_give_most": [{"frequency_cm-1": 219, "part_pm_per_V": 1.69, "kinetic_energy": "86% on S and 14% on Bi"}, {"frequency_cm-1": 64, "part_pm_per_V": -0.61, "kinetic_energy": "58% on Ag and 36% on Bi"}, {"frequency_cm-1": 117, "part_pm_per_V": 0.37, "kinetic_energy": "58% on Bi and 37% on S"}]}, "r_pm_per_V": {"r41": -2.54}, "electrons_parts_pm_per_V": {"r41": -1.52}, "ions_parts_pm_per_V": {"r41": -1.02}, "refractive_index": 3.079}, "structure": {"cell": {"a": 11.561}, "sites": [["Ag", "4a", 0, 0, 0], ["Bi", "4c", 0.25, 0.25, 0.25], ["Bi", "16e", 0.6295, 0.6295, 0.6295], ["S", "16e", 0.3829, 0.3829, 0.3829], ["S", "16e", 0.87, 0.87, 0.87]], "relaxed_in": "r²SCAN+rVV10", "starting_structure": "a calculated one from the Alexandria database"}, "ground_state": {"method": "r²SCAN+rVV10", "program": "dft", "energy_above_hull_meV_per_atom": 65, "magnetic_order": "none"}, "notes_on_the_results": {"notes": ["The electrons' response keeps r²SCAN's own gap, which is about 1.9 eV on its k-mesh, though a mesh can miss the band edges. The cell is clamped, as above its acoustic resonances, so the part that a piezoelectric strain adds is left out.", "The product n³r is largest for about the same light and field as r.", "The ratio of n³r to the clamped permittivity along the field is largest for about the same light and field as r."]}, "run_times": {"this_property": ["r²SCAN DFPT Raman tensors and χ⁽²⁾ with their ground state (14 atoms, 3×3×3 k-mesh, further k-points of its own for the field's response): 1.8 min on 16 vCPUs (Intel Xeon).", "r²SCAN+rVV10 finite-difference Γ-point phonons with their ground state (14 atoms, 4×4×4 k-mesh): 56 s on 16 vCPUs (AMD EPYC).", "r²SCAN DFPT permittivity and Born charges with their ground state (14 atoms, 4×4×4 k-mesh, further k-points of its own for the field's response): 13 s on 16 vCPUs (AMD EPYC).", "Together these used 47 vCPU-minutes."]}}